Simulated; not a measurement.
{"subject": "Si with Mg on 3.12% of the Si sites (1.5×10²¹ cm⁻³)", "series": ["Dopants on 3.12% of the Si sites of Si (1.5×10²¹ cm⁻³)", "Mg in Si"], "host": {"name": "Si", "space_group": "Fd-3m", "conventional_vectors_ang": {"a": [5.444, 0.0, 0.0], "b": [0.0, 5.444, 0.0], "c": [0.0, 0.0, 5.444]}, "about": "Its lattice was relaxed beforehand in our DFT code, with r²SCAN.", "conduction_edge_at": "0.83 of the way from Γ to X", "valence_edge_at": "Γ"}, "cell": {"about": "One neutral dopant in a periodic cell with the undoped lattice, so the dopants form an ordered array, all of them substitutional, with no pairs, clusters or compensating defects. It doesn't show whether so much can be dissolved, or how much of it would be active in a real sample. In particular, one neutral dopant can't form a negative DX centre by taking another's electron.", "formula": "Si31Mg", "nearest_dopants_apart_ang": 9.4, "vectors_ang": [[-5.444, 5.444, 5.444], [5.444, -5.444, 5.444], [5.444, 5.444, -5.444]]}, "structure": {"method": "r²SCAN in VASP 6.6.1 (our patched build), on a k-mesh of 3×3×3, through Γ, with our own optimiser. PBEsol first relaxed 6 starts with no symmetry in a cell of 64 atoms: the dopant on its site, with its neighbours moved out or in, with a bond broken in either of two ways, and shaken. r²SCAN then relaxed the lowest few there, each with the symmetry that it nearly had, and the best once more with no symmetry and a bond stretched. The lowest, and up to three others that might be lower at this concentration, were then relaxed in this cell. A form with less symmetry is taken only if it's lower by about 0.03 eV. In r²SCAN, a dopant whose valence differs from the replaced atom's began with a moment, and unless one is given lost it, or was lower without it. A hybrid's own relaxation, which wasn't run, might trap a carrier that this leaves free.", "site": "Si site, beside 4 Si", "point_group": "-43m", "keeps_the_site's_symmetry": true, "dopant's_move_ang": 0.0, "bonds_ang": ["Si 2.550", "Si 2.550", "Si 2.550", "Si 2.550"], "the_replaced_atom's_bonds_ang": ["Si 2.357", "Si 2.357", "Si 2.357", "Si 2.357"], "atoms_near_the_dopant_ang": ["Mg 0.000 0.000 0.000", "Si -1.472 1.472 1.472", "Si -1.472 -1.472 -1.472", "Si 1.472 -1.472 1.472", "Si 1.472 1.472 -1.472", "Si 0.000 -2.744 2.744", "Si 0.000 2.744 -2.744", "Si -2.744 0.000 2.744", "Si 2.744 2.744 0.000", "Si 2.744 0.001 2.744", "Si -2.744 2.744 -0.001", "Si 0.001 2.744 2.744", "Si 0.001 -2.744 -2.744", "Si 2.744 0.000 -2.744", "Si 2.744 -2.744 -0.001", "Si -2.744 0.001 -2.744", "Si -2.744 -2.744 0.000"]}, "lattice_strain": {"method": "r²SCAN in VASP 6.6.1 (our patched build): the doped cell's stress, less the undoped cell's and corrected for the plane waves' cutoff and the forces left on its atoms, over the host's stiffness. This is the strain that would free the cell, to first order, averaged over the dopant's orientations. It includes the free carriers' own effect. The bands below are at the undoped lattice, and the gap's further change is the undoped host's under this strain, in r²SCAN.", "known_error": "Against measured lattices, for 17 dopants in Si, Ge, diamond, GaAs, GaSb and two oxides, the median error in the strain over the dopants' density was 0.25 Å³, or 9%, with every sign right, which passed our check. In those oxides, Nb's in SrTiO₃ was 1% too large, and Sn's in In₂O₃ 37% too small. It has no layered host.", "mean_linear_strain_percent": 0.556, "linear_strain_over_the_dopants'_density_ang3": 3.59, "gap's_further_change_eV": 0.028}, "bands": {"method": "Each method is a self-consistent run in VASP 6.6.1 (our patched build) on the structure above, with a Gaussian smearing of 0.08 eV and no spin–orbit coupling. Our own script unfolds its orbitals by projecting them on the host's Bloch states. A doped cell's band edge is where most of the weight of the host's edge state has gone, so the dopant's own states may lie in the gap beyond it. Where the dopant splits degenerate states, an edge or valley is the mean of those that fold onto one k-point of the cell. Changes are from the same cell with no dopant, and an edge's own shift is against the mean potential at the cores of the host's atoms beyond the dopant's neighbours. A share on an atom is that of the weight within all the atoms' spheres. Carriers count as free where over half of their orbital (or 35%, if that gives a whole number of them) lies on the host's few states nearest the edge, or nearly all on its nearest dozen, and the edge itself holds some. Two filled orbitals that share one such state evenly count as one. The plane waves reach 330 eV, with the PAW files Mg_GW and Si_GW. Levels are from the doped cell's valence edge, and their ranges are over the k-points that were run. The dopant's own are the states with over a quarter of their weight on it, within the energies that were looked at. For these levels, an edge that isn't well defined is taken as the undoped cell's, aligned by the potential at the cores, or, in a cell with no free carriers or partly filled band, as its lowest empty level, if that is higher.", "known_error": "Which of a dopant's carriers are bound, and its own levels, weren't checked against measurements, and one dopant in a cell can't be a mixture of charge states. Mo on 6.25% of In₂O₃'s In sites has no free electrons here in HSE06, though measured Mo-doped films have 2 to 5×10²⁰ cm⁻³. In our tests on F in ZnO and Al in Si, a cutoff of 620 eV with finer grids moved the meta-GGAs' change of gap, Fermi level and mass by at most 1%. For Al in 54 atoms of Si, a finer k-mesh moved HSE06's by 3%, 1% and under 1%. The array's shape matters. For 147 dopants in two shapes of cell, scaled to one concentration, r²SCAN's change of gap differed by a median of 0.012 eV (28% of it), and for one in ten by over 0.04 eV, or more than its own size.", "HSE06, a screened hybrid": {"k_mesh": "2×2×2, shifted off Γ", "spin": "It was started with a moment, and the array's moments are all parallel. An edge's level is the two spins' mean.", "outcome": "The dopant mixes so strongly with the host's valence band that its holes are neither clearly free nor clearly bound, so they are given no number, Fermi level or mass.", "moment_bohr_magnetons": {"in_the_dopant's_sphere": 0.06, "in_its_neighbours'": 0.45}, "undoped_gap_eV": 1.142, "conduction_edge": {"shift_eV": 0.126, "weight_kept_percent": 93, "on_the_dopant_percent": 1.3, "minority_spin_over_majority_eV": 0.045}, "valence_edge": {"note": "It isn't well defined, since the dopant spreads its weight over levels that lie well apart.", "split_in_the_minority_spin_between": [{"shift_eV": -0.542, "weight_percent": 44}, {"shift_eV": 0.897, "weight_percent": 51}]}, "impurity_bands_in_the_gap": [{"spin": "minority", "range_at_its_few_k_points_eV": [-0.13, 0.9], "on_the_dopant_percent": 7, "on_its_neighbours_percent": 44, "can_hold_electrons": 1}, {"spin": "minority", "range_at_its_few_k_points_eV": [0.27, 0.9], "on_the_dopant_percent": 7, "on_its_neighbours_percent": 42, "can_hold_electrons": 2}], "energies_looked_at_eV": [-0.8, 3.6], "notes": ["Its k-mesh is too coarse to give a wide band's mean level or filling, and may part one such band into several entries."]}, "r²SCAN, a meta-GGA": {"k_mesh": "6×6×6, shifted off Γ", "spin": "It was started with a moment, and lost it.", "outcome": "The dopant mixes so strongly with the host's valence band that its holes are neither clearly free nor clearly bound, so they are given no number, Fermi level or mass.", "undoped_gap_eV": 0.779, "conduction_edge": {"shift_eV": 0.158, "weight_kept_percent": 93, "on_the_dopant_percent": 1.1}, "valence_edge": {"note": "It isn't well defined, since the dopant spreads its weight over levels that lie well apart.", "split_between": [{"shift_eV": -0.633, "weight_percent": 31}, {"shift_eV": 0.511, "weight_percent": 65}]}, "impurity_bands_in_the_gap": [{"mean_eV": 0.17, "range_eV": [-0.09, 0.51], "filled_percent": 39, "on_the_dopant_percent": 5, "on_its_neighbours_percent": 36, "can_hold_electrons": 2}], "energies_looked_at_eV": [-0.8, 3.2], "notes": ["It may also have a state with a moment, as another method does. Their energies weren't compared."]}, "TASK, a meta-GGA made for band gaps": {"k_mesh": "6×6×6, shifted off Γ", "spin": "It was started with a moment, and lost it.", "outcome": "The dopant mixes so strongly with the host's valence band that its holes are neither clearly free nor clearly bound, so they are given no number, Fermi level or mass.", "undoped_gap_eV": 1.024, "conduction_edge": {"shift_eV": 0.169, "weight_kept_percent": 92, "on_the_dopant_percent": 1.0}, "valence_edge": {"note": "It isn't well defined, since the dopant spreads its weight over levels that lie well apart.", "split_between": [{"shift_eV": -0.725, "weight_percent": 29}, {"shift_eV": 0.54, "weight_percent": 68}]}, "impurity_bands_in_the_gap": [{"mean_eV": 0.15, "range_eV": [-0.16, 0.53], "filled_percent": 38, "on_the_dopant_percent": 5, "on_its_neighbours_percent": 36, "can_hold_electrons": 2}], "energies_looked_at_eV": [-1.0, 3.5], "notes": ["It may also have a state with a moment, as another method does. Their energies weren't compared."]}, "LAK, a meta-GGA made for gaps and bonding": {"k_mesh": "6×6×6, shifted off Γ", "spin": "It was started with a moment, and the array's moments are all parallel. An edge's level is the two spins' mean.", "outcome": "The dopant mixes so strongly with the host's valence band that its holes are neither clearly free nor clearly bound, so they are given no number, Fermi level or mass.", "moment_bohr_magnetons": {"in_the_dopant's_sphere": 0.01, "in_its_neighbours'": 0.08}, "undoped_gap_eV": 1.137, "conduction_edge": {"shift_eV": 0.159, "weight_kept_percent": 93, "on_the_dopant_percent": 1.1, "minority_spin_over_majority_eV": 0.008}, "valence_edge": {"note": "It isn't well defined, since the dopant spreads its weight over levels that lie well apart.", "split_in_the_minority_spin_between": [{"shift_eV": -0.6, "weight_percent": 35}, {"shift_eV": 0.586, "weight_percent": 62}]}, "impurity_bands_in_the_gap": [{"spin": "majority", "mean_eV": 0.13, "range_eV": [-0.13, 0.52], "filled_percent": 60, "on_the_dopant_percent": 6, "on_its_neighbours_percent": 40, "can_hold_electrons": 2}, {"spin": "minority", "mean_eV": 0.21, "range_eV": [-0.04, 0.59], "filled_percent": 43, "on_the_dopant_percent": 6, "on_its_neighbours_percent": 41, "can_hold_electrons": 2}], "energies_looked_at_eV": [-0.8, 3.5]}}, "run_times": ["PBEsol relaxation of a doped cell in VASP, 6 runs (64 atoms): 275 to 480 s each on 8 vCPUs (Intel Xeon).", "r²SCAN relaxation of a doped cell in VASP (64 atoms): 146 s on 16 vCPUs (Intel Xeon).", "r²SCAN relaxation of a doped cell in VASP (64 atoms): 1,186 s on 32 vCPUs (Intel Xeon).", "r²SCAN relaxation of a doped cell in VASP (32 atoms): 402 s on 8 vCPUs (AMD EPYC).", "r²SCAN stress of the doped cell in VASP (32 atoms): 660 s on 8 vCPUs (Intel Xeon).", "r²SCAN stress of the undoped cell in VASP (32 atoms): 367 s on 8 vCPUs (AMD EPYC).", "r²SCAN bands of the doped cell in VASP (32 atoms): 411 s on 16 vCPUs (AMD EPYC).", "r²SCAN bands of the undoped cell in VASP (32 atoms): 271 s on 16 vCPUs (AMD EPYC).", "r²SCAN bands of the undoped cell with carriers in a uniform background in VASP (32 atoms): 173 s on 16 vCPUs (Intel Xeon).", "TASK bands of the doped cell in VASP (32 atoms): 304 s on 16 vCPUs (Intel Xeon).", "TASK bands of the undoped cell in VASP (32 atoms): 167 s on 16 vCPUs (Intel Xeon).", "TASK bands of the undoped cell with carriers in a uniform background in VASP (32 atoms): 170 s on 16 vCPUs (Intel Xeon).", "LAK bands of the doped cell in VASP (32 atoms): 445 s on 16 vCPUs (Intel Xeon).", "LAK bands of the undoped cell in VASP (32 atoms): 186 s on 16 vCPUs (Intel Xeon).", "LAK bands of the undoped cell with carriers in a uniform background in VASP (32 atoms): 285 s on 16 vCPUs (AMD EPYC).", "HSE06 bands of the doped cell in VASP (32 atoms): 626 s on 32 vCPUs (AMD EPYC).", "HSE06 bands of the undoped cell in VASP (32 atoms): 248 s on 32 vCPUs (Intel Xeon).", "HSE06 bands of the undoped cell with carriers in a uniform background in VASP (32 atoms): 380 s on 32 vCPUs (AMD EPYC)."]}